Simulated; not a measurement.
{"formula": "CePd2Si", "space_group": "Pnma", "property": "a calculation that gave no result", "of": {"calculation": "small strains"}, "method": {"name": "small strains, for the crystal as relaxed in r²SCAN", "program": "The DFT code for the ground state"}, "notes": ["The remaining notes are on the crystal's structure and ground state.", "r²SCAN leaves the 4f electron of trivalent Ce at the Fermi level, which can make an insulator a metal. A partly filled 4f shell has several states in r²SCAN, and a calculation can end in one that is up to 0.1 eV per atom above the lowest.", "r²SCAN can give a metal moments that are too large, or that the real one lacks, and can choose the wrong order."], "caution": "The crystal's structure or ground state is in some doubt; see the notes after the results.", "structure": {"cell": {"a": 7.673, "b": 6.84, "c": 5.704}, "sites": [["Ce", "4c", 0.0358, 0.25, 0.1506], ["Pd", "8d", 0.1718, 0.0511, 0.593], ["Si", "4c", 0.3736, 0.25, 0.8461]], "relaxed_in": "r²SCAN", "starting_structure": "a calculated one from the Materials Project"}, "ground_state": {"method": "r²SCAN", "program": "dft", "energy_above_hull_meV_per_atom": 0, "magnetic_order": "antiferromagnetic", "kind_of_order_is_decided_in_this_method": false}, "notes_on_the_results": {"notes": ["A strained cell's electrons did not reach self-consistency.", "The remaining notes are on the crystal's structure and ground state.", "The magnetic order is undecided, since the lowest states are too close to rank with confidence."]}, "run_times": {"this_calculation": ["r²SCAN relaxation in a fixed cell for the elastic constants, with its SCF unconverged, 4 runs (32 atoms, 192 k-points, spin-polarised): 13 to 23 min each on 16 vCPUs (AMD EPYC), summing to 71 min."]}}